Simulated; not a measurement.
{"formula": "Sc6CP3", "space_group": "P2_1/c", "property": "orbital make-up of the electronic states", "method": {"name": "r²SCAN, with Löwdin's projections of the states", "program": "our DFT code", "known_error": "In our tests on 61 crystals, our DFT code and VASP agreed within 0.05 eV on a centre and 1 point on a share nine times in ten, but another choice of orbitals often changes a share by 10 to 60% of itself, and typically moves a centre by 0.1 eV, or by 0.3 for an early metal's d and 0.7 for a metal's p."}, "notes": ["Our DFT code projects the states on free atoms' orbitals, made orthogonal by Löwdin's method, and our own script averages over energy, so counts and shares are approximate.", "A shell's centre is the mean energy of the middle 80% of its filled states, over all its element's atoms, and its marks are the means around their 10% and 90% points. Its count includes its share of the bonds, so a formally empty shell has one too.", "Energies are from the Fermi level, and states are counted down to −17 eV. A shell may have gaps between its marks, so its centre is a mean and needn't be a level. Weight in a distant band can pull a mark far out, and the centre too.", "Densities of states are of both spins, and are converged to about 5%, except beside narrow peaks and in dips. Those at the Fermi level are averaged over about 0.1 eV, so beside a steep edge they take in its tail.", "The rest of the states lies in shells that aren't named, such as most elements' outer s, or in no orbital, as between the atoms. Most metals' empty p shells aren't projected on, so their neighbours' counts and shares take in part of that weight.", "The d shell of Sc is wide enough to take in part of the neighbours' states, so its weight in the filled states and at the Fermi level can be too high."], "structure": {"cell": {"a": 6.02, "b": 6.848, "c": 10.537, "beta": 123.26}, "sites": [["Sc", "4e", 0.0884, 0.0493, 0.2361], ["Sc", "4e", 0.2177, 0.7011, 0.0637], ["Sc", "4e", 0.3722, 0.1659, 0.0577], ["C", "2a", 0, 0, 0], ["P", "2d", 0.5, 0, 0.5], ["P", "4e", 0.3016, 0.108, 0.7547]], "relaxed_in": "r²SCAN", "starting_structure": "a calculated one from the Alexandria database"}, "values": {"filled_shells": {"Sc 3d": {"electrons_per_atom": 1.9, "centre_eV": -2.23, "lower_mark_eV": null, "upper_mark_eV": -0.2}, "C 2p": {"electrons_per_atom": 3.5, "centre_eV": -2.62, "lower_mark_eV": -4.1, "upper_mark_eV": -1.9}, "P 3p": {"electrons_per_atom": 4.1, "centre_eV": -3.49, "lower_mark_eV": -4.8, "upper_mark_eV": -2.1}}, "states_at_the_fermi_level_per_eV_per_atom": 0.63, "mean_states_per_eV_per_atom_in_ranges_from_the_fermi_level": {"−1.5 to 0 eV": 0.33, "−0.3 to 0 eV": 0.66, "0 to 0.3 eV": 0.72, "0 to 1.5 eV": 0.65}, "shares_at_the_fermi_level_percent": {"Sc 3d": 83, "P 3p": 4, "C 2p": 2, "the rest": 12}, "states_at_the_fermi_level_per_eV_per_atom_of_its_element": {"Sc 3d": 0.87, "C 2p": 0.1, "P 3p": 0.084}}, "ground_state": {"method": "r²SCAN", "program": "our DFT code", "energy_above_hull_meV_per_atom": 66, "magnetic_order": "none"}, "notes_on_the_results": {"notes": ["Part of Sc 3d lies far down, among the s bands, which pull its lower mark down to −6.9 eV, so that isn't given as a value.", "Within 1.5 eV of the Fermi level the density of states, per eV and atom and averaged over about 0.1 eV, is highest (0.80) at +0.70 eV. It stays above half of that from −0.78 to +0.93 eV. Unaveraged, it is under 0.002, as in a gap or a very light band, from about −1.57 to −0.97 eV."]}, "run_times": {"this_property": ["Our DFT code, r²SCAN single point with density of states (20 atoms, 120 k-points, 880-point k-mesh for the density of states): 2.0 min on 16 vCPUs (Intel Xeon)."]}}